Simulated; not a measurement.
{"formula": "NpPtGa5", "space_group": "P4/mmm", "property": "relaxed structure and formation energy", "method": {"name": "r²SCAN", "program": "dft", "known_error": "On compounds of Pa to Cm in our tests, with or without rVV10, it missed over 50 measured formation enthalpies by 0.07 to 0.08 eV per atom and 147 volumes by 2.2% on average."}, "notes": ["A learned potential took the relaxation's first steps, and DFT finished it. No distortion of lower symmetry was looked for, except any that an order of spins or orbitals brings, so the crystal may be unstable against one.", "The values with spin–orbit coupling rest on a further run, with no atom moved and the spins started along c. All the others leave it out. With Pa to Cm we haven't tested the coupling's effect on the formation energy against measurement, and it can differ much between functionals and between programs.", "The hull is built from a list of measured and predicted phases of these elements, in the same method. Most of those were relaxed by a learned potential and then loosely by DFT, which in a few left the potential's cell as it was.", "In our tests the cohesive energies of 22 transition metals missed by 0.4 eV per atom on average, and a compound carries its elements' errors in proportion.", "In our tests the cohesive energies of Th to Cm missed by up to 1 eV per atom.", "The states at the Fermi level are averaged over about 0.1 eV.", "A label such as Ga1 counts that element's sites, in the structure's order.", "The formation energy is relative to α-Np, fcc Pt and α-Ga.", "Our list of phases has no other structure of this formula, so none was compared.", "A partly filled 5f shell has several states in r²SCAN, and a calculation can end in one that is up to 0.1 eV per atom above the lowest, with another gap and another ranking of the magnetic orders. In our tests, r²SCAN's volumes for metals with moments on uranium, plutonium or americium ran from 6% too small to 15% too large.", "The moments on neptunium are the spins alone, without the orbital moment, which opposes the spin and is usually as large or larger. The real moments on neptunium, and their order, may be quite different, and in many such metals they vanish.", "Neptunium has no stable isotope, so this crystal is radioactive.", "DFT can miss strong correlation in the 5f bands of neptunium, so the real states at the Fermi level may be quite different.", "r²SCAN can give a metal moments that are too large, or that the real one lacks, and can choose the wrong order."], "structure": {"cell": {"a": 4.334, "c": 6.867}, "sites": [["Np", "1a", 0, 0, 0], ["Pt", "1b", 0, 0, 0.5], ["Ga", "1c", 0.5, 0.5, 0], ["Ga", "4i", 0, 0.5, 0.2978]], "relaxed_in": "r²SCAN", "before_relaxation": {"source": "a calculated one from the Alexandria database", "space_group": "P4/mmm", "cell": {"a": 4.353, "c": 6.906}, "sites": [["Np", "1a", 0, 0, 0], ["Pt", "1b", 0, 0, 0.5], ["Ga", "1c", 0.5, 0.5, 0], ["Ga", "4i", 0, 0.5, 0.2939]]}}, "values": {"formation_energy_eV_per_atom": -0.57, "energy_above_hull_meV_per_atom": 0, "cohesive_energy_eV_per_atom": 4.03, "band_gap_eV": 0.0, "states_at_fermi_level_per_eV_per_atom": 0.38, "unenhanced_sommerfeld_coefficient_mJ_per_K2_per_mol_of_atoms": 0.89, "density_g_per_cm3": 10.05, "volume_Å3_per_atom": 18.43, "magnetic_order": "antiferromagnetic", "kind_of_order_is_decided_in_this_method": true, "net_moment_μB_per_formula_unit": 0.0, "formation_energy_with_spin_orbit_eV_per_atom": -0.553, "band_gap_with_spin_orbit_eV": 0.0, "states_at_fermi_level_with_spin_orbit_per_eV_per_atom": 0.38, "dimensions_of_bonding": 3, "is_polar": false, "nearest_neighbours_Å": {"Pt–Ga": 2.57, "Ga–Ga": 2.78, "Np–Ga": 2.98}, "neighbours": {"Np": "12 Ga (8 at 2.98 and 4 at 3.06 Å)", "Pt": "8 Ga at 2.57 Å [cube]", "Ga1": "8 Ga at 2.98 Å and 4 Np at 3.06 Å [cuboctahedron]", "Ga2": "2 Pt at 2.57 Å, 7 Ga (1 at 2.78, 2 at 2.98 and 4 at 3.06 Å) and 2 Np at 2.98 Å"}, "shortest_distances_of_other_pairs_Å": {"Np–Pt": 3.43}, "lowest_mixture_of_other_formulas": [{"formula": "Np4PtGa12", "space_group": "Im-3m", "share_of_atoms": 0.607, "formation_energy_eV_per_atom": -0.589, "structure_is_from": "Alexandria"}, {"formula": "PtGa2", "space_group": "Fm-3m", "share_of_atoms": 0.25, "formation_energy_eV_per_atom": -0.63, "structure_is_from": "the Materials Project"}, {"formula": "PtGa5", "space_group": "P2_1/m", "share_of_atoms": 0.143, "formation_energy_eV_per_atom": -0.323, "structure_is_from": "the Materials Project"}], "energy_above_that_mixture_meV_per_atom": -9}, "notes_on_the_results": {"notes": ["The relaxed crystal is itself among the listed phases, one built by analogy."]}, "run_times": {"relaxation_and_ground_state": ["The learned potential PET-OMat, first guess at the structure, which DFT may not use (7 atoms): 10 s on 4 vCPUs (AMD EPYC).", "r²SCAN single point, 9 runs (spin-polarised): from 31 s (7 atoms, 384 k-points, light settings) to 2.8 min (7 atoms, 640 k-points) on 4 vCPUs (Intel Xeon), summing to 15 min.", "r²SCAN single point, 5 runs (14 atoms, spin-polarised): from 26 s (250 k-points, light settings) to 2.5 min (320 k-points) on 16 vCPUs (Intel Xeon), summing to 4.8 min.", "r²SCAN relaxation, 4 runs (spin-polarised, 5 steps): from 50 s (7 atoms, 294 k-points) to 1.9 min (14 atoms, 144 k-points) on 16 vCPUs (Intel Xeon), summing to 5.6 min.", "r²SCAN single point with band energies (14 atoms, 320 k-points, bands at 174 k-points, spin-polarised): 1.7 min on 16 vCPUs (Intel Xeon).", "r²SCAN single point with density of states (14 atoms, 108 k-points, 864-point k-mesh for the density of states, spin-polarised): 50 s on 16 vCPUs (Intel Xeon).", "r²SCAN+SOC single point with density of states (14 atoms, 108 k-points, 864-point k-mesh for the density of states): 7.9 min on 16 vCPUs (Intel Xeon).", "Together these used 6.6 vCPU-hours."]}}